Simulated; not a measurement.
{"formula": "Ba2CuAu4Ga3", "space_group": "P-4m2", "property": "Bader charges", "method": {"name": "r²SCAN, with Bader's analysis of the density", "program": "our DFT code", "known_error": "In our tests on over 100 crystals, our DFT code's and VASP's mean charges of an element differed by 0.01 e in the median, and by about 0.3 e at most, in perchlorates, where our DFT code's match a calculation with all the electrons."}, "notes": ["Sites are numbered by element in the order of the structure's list, and are given only where an element's atoms differ by 0.05 e or more.", "A Bader charge is not an oxidation state: in a salt it's usually smaller, and in an alloy it also counts how the atoms share the space.", "Our own script averages the atoms' charges, and gives any maximum of the density on a bond between two like atoms of a non-metal or metalloid to those atoms.", "Electrons between the atoms, as in an electride, count as an atom's unless the density has a maximum there.", "The values leave out spin–orbit coupling."], "values": {"mean_charges_e": {"Ba": 1.33, "Cu": 0.06, "Au": -0.93, "Ga": 0.34}, "charges_of_unlike_sites_e": {"Au1": -0.83, "Au2": -0.84, "Au3": -1.03, "Ga1": 0.3, "Ga2": 0.36}, "mean_basin_volumes_Å3": {"Ba": 25.4, "Cu": 16.0, "Au": 26.7, "Ga": 17.1}}, "structure": {"cell": {"a": 4.638, "c": 10.45}, "sites": [["Ba", "2g", 0, 0.5, 0.2441], ["Cu", "1a", 0, 0, 0], ["Au", "1c", 0.5, 0.5, 0.5], ["Au", "1d", 0, 0, 0.5], ["Au", "2g", 0, 0.5, 0.8777], ["Ga", "1b", 0.5, 0.5, 0], ["Ga", "2g", 0, 0.5, 0.6209]], "relaxed_in": "r²SCAN", "starting_structure": "a calculated one from the Alexandria database"}, "ground_state": {"method": "r²SCAN", "program": "our DFT code", "energy_above_hull_meV_per_atom": 44, "magnetic_order": "none"}, "run_times": {"this_property": ["Our DFT code, r²SCAN single point with Bader charges (10 atoms, 384 k-points): 52 s on 4 vCPUs (Intel Xeon)."]}}